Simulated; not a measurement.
{"formula": "LaTaN2", "space_group": "R-3m", "property": "band gap", "method": {"name": "HSE06, without phonons or spin–orbit coupling, but for the values that name the coupling", "program": "dft", "known_error": "In our tests HSE06 closed several narrow gaps, of up to 0.3 eV, and an optical one of 0.75 eV. A zero can also be false where the real crystal has a lower symmetry."}, "notes": ["The calculation keeps the crystal's symmetry, so it could miss a gap that needs orbitals or charges to order, or atoms to pair."], "structure": {"cell": {"a": 3.255, "c": 17.569}, "sites": [["La", "3a", 0, 0, 0], ["Ta", "3b", 0, 0, 0.5], ["N", "6c", 0, 0, 0.2296]], "relaxed_in": "r²SCAN", "starting_structure": "a calculated one from the Alexandria database"}, "values": {"band_gap_eV": 0.0, "band_gap_with_spin_orbit_eV": 0.0}, "ground_state": {"method": "r²SCAN", "program": "dft", "energy_above_hull_meV_per_atom": 119, "band_gap_eV": 0.0, "band_gap_with_spin_orbit_eV": 0.0, "magnetic_order": "none"}, "notes_on_the_results": {"notes": ["When HSE06 is made self-consistent with spin–orbit coupling, there is still no gap.", "The remaining notes are on the crystal's structure and ground state.", "Another structure of this formula, one from Alexandria in space group Pnma, lies 65 meV per atom below the crystal."]}, "run_times": {"this_property": ["HSE06 single point with band energies (4 atoms, 256 k-points, bands at 6 k-points): 19 s on 16 vCPUs (Intel Xeon).", "HSE06 single point (4 atoms, 256 k-points): 10 s on 16 vCPUs (Intel Xeon).", "r²SCAN+SOC single point with band energies (4 atoms, 500 k-points, with a search for the band edges over many further k-points): 17 s on 4 vCPUs (Intel Xeon).", "HSE06+SOC single point with band energies (4 atoms, 256 k-points, bands at 2 k-points): 77 s on 16 vCPUs (Intel Xeon).", "Together these used 29 vCPU-minutes."]}}